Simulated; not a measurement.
{"material": "amorphous B₀.₆Nb₀.₄O₁.₉ on InGaSb₂", "family": "amorphous insulators on silicon, germanium and other cubic channels", "design": {"channel": "InGaSb2", "host": "B", "guest": "Nb", "share": 0.4, "nitrogen": 0}, "what": "one periodic stack of amorphous B₀.₆Nb₀.₄O₁.₉ and InGaSb₂(001), with two interfaces", "formula": "Ga24In24Nb25B37O130Sb40", "method": "A stack is periodic, with two abrupt interfaces on InGaSb₂(001), and has no native oxide, interlayer, hydrogen or fixed charge. Both of the channel's faces end in Ga and In. The insulator has just enough extra anions to take the electrons of the faces' cut bonds. The channel is an unstrained, ordered cell of eight atoms, and not a random alloy. The insulator was melted and quenched between the faces by the learned potential PET-MAD, with every mass set to 25 u, under restraints that keep the channel whole, its back bonds free of anions, the anions apart and the film unpolarised. Then r²SCAN relaxed it for up to about eight steps at one k-point, with the channel's inner planes held, and lined up the two sides by the potentials at their atoms. The insulator's edges are medians over 6 cells of the glass alone, which PET-MAD quenched and r²SCAN relaxed. They are from PBE0 with 1/ε∞ of exact exchange, in one snapshot of PET-MAD's zero-point and 300 K vibrations. The channel's edges are HSE06's at r²SCAN's lattice, with the valence edge raised as spin–orbit coupling raises r²SCAN's. The code is our DFT code, but for the channel's lattice and spin–orbit shift and the glass's ε∞, which are VASP's.", "check_against_measurements": {"summary": "This method failed its check, against internal photoemission from one group on 12 channels and photoemission from seven groups on silicon. Between channels, a change in the insulator's conduction edge over the channel's valence edge was 0.68 eV off (root mean square), where 0.5 was allowed and predicting no change gives 0.70. A change of insulator was 0.69 eV off for electrons, against 0.64, and 0.87 for holes, against 0.92. Without silica, both were about twice as far off as predicting no change. Against internal photoemission, the conduction edges of insulators other than silica lay 0.5 eV too low on silicon, on average, and 0.5 eV too high on germanium. Barriers for holes were 0.7 eV too high on average, and Al₂O₃'s and HfO₂'s on silicon 0.9 to 2.3 eV too high. Nine of the alloy channels weren't compared, SiGe among them. The channel's gap, which the barrier for electrons subtracts, is unchecked, as are the density, the permittivity and the bonds.", "properties": {}}, "caveats": ["The potential feels no long-range field, and it sets where the ions near the interface end up, and so the interface's dipole. Melting eight pairs again in r²SCAN moved their mean barriers by up to 0.7 eV, and the standard errors leave that out.", "A stack has a gap if r²SCAN gives it over 0.3 eV at its one k-point. The others are averaged in, and the mean is unsound if they are the majority.", "By our own rule, a cell is partly crystallised if its cations' strongest Bragg peak is over half a perfect crystal's. Glassy ones have 0.15 to 0.4 of it, and some lie between.", "The hybrid's gaps of these glasses can miss those of real films by about 2 eV either way. Silica's is 9.9 eV against a measured 8.9 (Afanas'ev and Stesmans, 2000)."], "caution": "Some of these results are doubtful; see the notes after them.", "this_stack": {"electron_barrier_ev": 2.71, "hole_barrier_ev": 3.42, "r2scan_gap_at_one_k_point_ev": 0.811}, "mean_of_all_stacks": {"electron_barrier_ev": 1.807, "hole_barrier_ev": 4.324, "percent_with_a_gap": 90.0}, "partly_crystallised": false, "strongest_bragg_peak_of_the_cations": 0.167, "mean_atom_of_the_channel_faces": {"bonds_to_insulator_anions": 2.188, "bonds_to_insulator_cations": 0.0, "bonds_along_the_face": 0.0, "share_with_under_four_bonds": 0.0}, "largest_force_left_ev_angstrom": 0.109, "quench_ps": 14.1, "structure_from_learned_potential": {"lattice_angstrom": [[12.697, 0.0, 0.0], [0.0, 12.697, 0.0], [0.0, 0.0, 36.048]], "sites_fractional": [["Ga", 0.9501, 0.9578, 0.4339], ["In", 0.2, 0.2822, 0.4546], ["Ga", 0.0102, 0.5055, 0.4373], ["In", 0.2199, 0.7114, 0.4362], ["Ga", 0.5102, 0.0269, 0.4305], ["In", 0.71, 0.2134, 0.4411], ["Ga", 0.5045, 0.5024, 0.4427], ["In", 0.7479, 0.7382, 0.4421], ["Sb", 0.117, 0.3778, 0.3928], ["Sb", 0.3724, 0.1455, 0.3942], ["Sb", 0.1084, 0.8664, 0.3962], ["Sb", 0.3864, 0.6217, 0.3965], ["Sb", 0.6084, 0.3685, 0.3978], ["Sb", 0.8674, 0.1166, 0.3963], ["Sb", 0.6149, 0.8693, 0.3981], ["Sb", 0.8791, 0.6205, 0.3957], ["Ga", 0.9959, 0.2454, 0.3528], ["In", 0.2512, 0.0005, 0.3536], ["Ga", 0.9946, 0.746, 0.3516], ["In", 0.2537, 0.5019, 0.3511], ["Ga", 0.4987, 0.2493, 0.3502], ["In", 0.742, 0.9918, 0.3509], ["Ga", 0.498, 0.7504, 0.3523], ["In", 0.745, 0.4924, 0.3532], ["Sb", 0.1164, 0.125, 0.3082], ["Sb", 0.3836, 0.375, 0.3082], ["Sb", 0.1164, 0.625, 0.3082], ["Sb", 0.3836, 0.875, 0.3082], ["Sb", 0.6164, 0.125, 0.3082], ["Sb", 0.8836, 0.375, 0.3082], ["Sb", 0.6164, 0.625, 0.3082], ["Sb", 0.8836, 0.875, 0.3082], ["Ga", 0.0, 0.0, 0.2642], ["In", 0.25, 0.25, 0.2642], ["Ga", 0.0, 0.5, 0.2642], ["In", 0.25, 0.75, 0.2642], ["Ga", 0.5, 0.0, 0.2642], ["In", 0.75, 0.25, 0.2642], ["Ga", 0.5, 0.5, 0.2642], ["In", 0.75, 0.75, 0.2642], ["Sb", 0.1164, 0.375, 0.2201], ["Sb", 0.3836, 0.125, 0.2201], ["Sb", 0.1164, 0.875, 0.2201], ["Sb", 0.3836, 0.625, 0.2201], ["Sb", 0.6164, 0.375, 0.2201], ["Sb", 0.8836, 0.125, 0.2201], ["Sb", 0.6164, 0.875, 0.2201], ["Sb", 0.8836, 0.625, 0.2201], ["Ga", 0.0, 0.25, 0.1761], ["In", 0.25, 0.0, 0.1761], ["Ga", 0.0, 0.75, 0.1761], ["In", 0.25, 0.5, 0.1761], ["Ga", 0.5, 0.25, 0.1761], ["In", 0.75, 0.0, 0.1761], ["Ga", 0.5, 0.75, 0.1761], ["In", 0.75, 0.5, 0.1761], ["Sb", 0.1164, 0.125, 0.1321], ["Sb", 0.3836, 0.375, 0.1321], ["Sb", 0.1164, 0.625, 0.1321], ["Sb", 0.3836, 0.875, 0.1321], ["Sb", 0.6164, 0.125, 0.1321], ["Sb", 0.8836, 0.375, 0.1321], ["Sb", 0.6164, 0.625, 0.1321], ["Sb", 0.8836, 0.875, 0.1321], ["Ga", 0.0003, 0.9966, 0.0881], ["In", 0.2658, 0.2343, 0.0916], ["Ga", 0.9977, 0.5025, 0.0914], ["In", 0.2473, 0.7537, 0.0877], ["Ga", 0.5036, 0.9961, 0.0882], ["In", 0.7425, 0.2557, 0.0881], ["Ga", 0.5056, 0.4976, 0.0882], ["In", 0.7525, 0.7462, 0.0863], ["Sb", 0.1346, 0.3793, 0.059], ["Sb", 0.3949, 0.1233, 0.043], ["Sb", 0.1102, 0.8693, 0.0414], ["Sb", 0.3916, 0.6315, 0.0467], ["Sb", 0.6249, 0.3872, 0.0414], ["Sb", 0.8843, 0.1306, 0.0479], ["Sb", 0.6177, 0.8767, 0.0421], ["Sb", 0.8863, 0.6128, 0.0442], ["Ga", 0.0279, 0.257, 0.0161], ["In", 0.2332, 0.0229, 0.005], ["Ga", 0.0257, 0.706, 0.9993], ["In", 0.2545, 0.5014, 0.01], ["Ga", 0.4832, 0.2807, 0.0036], ["In", 0.7565, 0.0061, 0.0021], ["Ga", 0.4831, 0.7666, 0.0007], ["In", 0.7936, 0.4704, 0.9922], ["O", 0.9776, 0.7592, 0.9544], ["B", 0.5, 0.6075, 0.7954], ["O", 0.1517, 0.0601, 0.5001], ["O", 0.1826, 0.201, 0.6446], ["O", 0.7484, 0.9496, 0.8848], ["O", 0.6044, 0.5922, 0.4611], ["B", 0.2857, 0.8401, 0.492], ["Nb", 0.5627, 0.3297, 0.9144], ["O", 0.5761, 0.4614, 0.9317], ["O", 0.9806, 0.0288, 0.4807], ["B", 0.9702, 0.9824, 0.5174], ["O", 0.6296, 0.865, 0.7909], ["O", 0.4599, 0.0052, 0.4801], ["Nb", 0.1728, 0.3357, 0.6659], ["O", 0.9503, 0.1551, 0.9472], ["O", 0.0852, 0.0433, 0.9363], ["O", 0.1024, 0.6024, 0.4634], ["O", 0.0985, 0.2429, 0.8108], ["Nb", 0.8261, 0.8589, 0.9148], ["B", 0.6824, 0.0117, 0.8633], ["O", 0.3866, 0.9304, 0.5811], ["B", 0.2137, 0.1134, 0.7591], ["O", 0.0107, 0.2597, 0.5259], ["B", 0.2131, 0.3232, 0.7495], ["O", 0.7786, 0.7204, 0.8236], ["O", 0.3714, 0.8505, 0.9834], ["O", 0.8262, 0.3932, 0.8553], ["O", 0.5784, 0.9931, 0.8637], ["O", 0.2503, 0.3038, 0.8552], ["Nb", 0.0281, 0.1199, 0.8861], ["O", 0.4902, 0.8242, 0.8315], ["O", 0.6076, 0.099, 0.4666], ["O", 0.9206, 0.7484, 0.8862], ["B", 0.9174, 0.4468, 0.8469], ["O", 0.5178, 0.2344, 0.5817], ["Nb", 0.2978, 0.67, 0.6437], ["O", 0.0926, 0.4956, 0.904], ["Nb", 0.3163, 0.2112, 0.888], ["O", 0.2048, 0.3707, 0.7165], ["O", 0.9172, 0.5221, 0.9548], ["B", 0.8176, 0.5149, 0.5672], ["O", 0.2912, 0.2536, 0.9393], ["O", 0.0147, 0.5803, 0.7248], ["Nb", 0.4366, 0.9527, 0.8547], ["O", 0.8271, 0.564, 0.7228], ["B", 0.2131, 0.1608, 0.6104], ["O", 0.1077, 0.4455, 0.6411], ["O", 0.729, 0.1126, 0.9585], ["Nb", 0.334, 0.7284, 0.7472], ["O", 0.0959, 0.1401, 0.9922], ["O", 0.3594, 0.3523, 0.9918], ["B", 0.5644, 0.7929, 0.807], ["B", 0.5274, 0.8708, 0.7166], ["O", 0.9676, 0.8746, 0.519], ["O", 0.3338, 0.5317, 0.5175], ["O", 0.3045, 0.8977, 0.5243], ["O", 0.5345, 0.2537, 0.957], ["B", 0.9285, 0.5563, 0.7056], ["O", 0.3958, 0.7775, 0.6337], ["Nb", 0.7563, 0.6308, 0.7746], ["B", 0.3047, 0.9569, 0.7802], ["O", 0.0739, 0.1746, 0.4544], ["O", 0.2922, 0.9759, 0.6552], ["O", 0.9294, 0.5492, 0.8568], ["O", 0.709, 0.5236, 0.8104], ["B", 0.9488, 0.2837, 0.7124], ["O", 0.3068, 0.1584, 0.4601], ["O", 0.3149, 0.694, 0.6993], ["O", 0.4888, 0.9172, 0.686], ["O", 0.6584, 0.5544, 0.7399], ["Nb", 0.2592, 0.63, 0.5455], ["Nb", 0.1472, 0.3843, 0.8282], ["O", 0.597, 0.5862, 0.5273], ["O", 0.0074, 0.3076, 0.6019], ["O", 0.1162, 0.6757, 0.886], ["Nb", 0.0595, 0.7972, 0.9127], ["O", 0.27, 0.7351, 0.4918], ["O", 0.3288, 0.7554, 0.5632], ["O", 0.8382, 0.2587, 0.5581], ["O", 0.883, 0.8456, 0.4607], ["O", 0.113, 0.6351, 0.5291], ["O", 0.8658, 0.1474, 0.8806], ["O", 0.1054, 0.5809, 0.988], ["O", 0.4091, 0.626, 0.7776], ["O", 0.017, 0.3089, 0.6848], ["O", 0.9761, 0.2299, 0.7447], ["B", 0.67, 0.842, 0.756], ["Nb", 0.9932, 0.1832, 0.5725], ["O", 0.8751, 0.1404, 0.6038], ["O", 0.6311, 0.8915, 0.7258], ["O", 0.0193, 0.3459, 0.9758], ["B", 0.2901, 0.3396, 0.9622], ["O", 0.7935, 0.2754, 0.4837], ["O", 0.5295, 0.7055, 0.957], ["O", 0.2433, 0.3831, 0.4951], ["O", 0.5488, 0.0777, 0.5331], ["O", 0.9671, 0.0462, 0.5458], ["O", 0.8255, 0.4631, 0.5341], ["O", 0.2308, 0.2184, 0.7523], ["B", 0.1891, 0.0125, 0.9199], ["B", 0.6294, 0.5679, 0.5626], ["O", 0.9031, 0.6159, 0.7844], ["O", 0.8982, 0.5047, 0.5927], ["O", 0.6994, 0.5894, 0.972], ["O", 0.9275, 0.5216, 0.6705], ["O", 0.5003, 0.0425, 0.6189], ["Nb", 0.9124, 0.6868, 0.8373], ["O", 0.5783, 0.6861, 0.7978], ["B", 0.3299, 0.4438, 0.4934], ["O", 0.2992, 0.0508, 0.7615], ["O", 0.2187, 0.4203, 0.9601], ["O", 0.1975, 0.6757, 0.7632], ["O", 0.2799, 0.9047, 0.4621], ["Nb", 0.3009, 0.0461, 0.4921], ["O", 0.7133, 0.7046, 0.4957], ["B", 0.6399, 0.6275, 0.4954], ["Nb", 0.0089, 0.1562, 0.7894], ["O", 0.9597, 0.4263, 0.4754], ["O", 0.6345, 0.3735, 0.5945], ["O", 0.5263, 0.6432, 0.8977], ["O", 0.1729, 0.7728, 0.9528], ["O", 0.8291, 0.3495, 0.6465], ["B", 0.7383, 0.446, 0.8672], ["O", 0.0307, 0.068, 0.8391], ["Nb", 0.8014, 0.2102, 0.9333], ["O", 0.1324, 0.1379, 0.5861], ["O", 0.0252, 0.7474, 0.8132], ["O", 0.966, 0.92, 0.9053], ["O", 0.9974, 0.3999, 0.8285], ["B", 0.1243, 0.5699, 0.8784], ["O", 0.1683, 0.7077, 0.6424], ["O", 0.8453, 0.3173, 0.7115], ["O", 0.317, 0.1513, 0.6021], ["B", 0.6179, 0.4848, 0.8245], ["B", 0.0432, 0.1154, 0.9603], ["B", 0.0727, 0.0965, 0.4783], ["B", 0.6169, 0.268, 0.5906], ["O", 0.8078, 0.9024, 0.9621], ["O", 0.7219, 0.0923, 0.843], ["O", 0.2667, 0.9976, 0.9486], ["O", 0.3104, 0.3667, 0.6502], ["O", 0.0186, 0.8025, 0.7366], ["B", 0.543, 0.0641, 0.4969], ["O", 0.1145, 0.0721, 0.7657], ["O", 0.8016, 0.3238, 0.964], ["B", 0.7284, 0.5147, 0.7156], ["B", 0.797, 0.3665, 0.6821], ["O", 0.9709, 0.7047, 0.4923], ["B", 0.0625, 0.6471, 0.4962], ["O", 0.3866, 0.8929, 0.8969], ["O", 0.3632, 0.7034, 0.9256], ["O", 0.0583, 0.2533, 0.8852], ["O", 0.7428, 0.764, 0.7521], ["O", 0.3457, 0.1049, 0.5344], ["O", 0.3737, 0.5391, 0.6542], ["Nb", 0.2988, 0.8357, 0.9382], ["Nb", 0.6594, 0.612, 0.9242], ["O", 0.8695, 0.163, 0.8132], ["O", 0.3996, 0.1032, 0.8704], ["Nb", 0.0504, 0.4743, 0.9539], ["O", 0.4374, 0.3065, 0.8886], ["Nb", 0.9553, 0.4225, 0.6312], ["Nb", 0.411, 0.9277, 0.641], ["O", 0.5524, 0.5391, 0.5877], ["O", 0.6352, 0.4179, 0.8551], ["Nb", 0.8907, 0.3435, 0.5113], ["B", 0.3423, 0.8607, 0.5585], ["O", 0.7436, 0.525, 0.8927], ["B", 0.8199, 0.1361, 0.8449], ["O", 0.6934, 0.2617, 0.9014], ["O", 0.2024, 0.0962, 0.8932], ["O", 0.1747, 0.9054, 0.9032], ["O", 0.7318, 0.5748, 0.575], ["Nb", 0.0488, 0.6919, 0.7606], ["B", 0.7986, 0.1996, 0.5869], ["B", 0.4688, 0.6846, 0.9255], ["O", 0.3354, 0.963, 0.8171], ["O", 0.4119, 0.4265, 0.4698], ["O", 0.695, 0.1959, 0.5959], ["O", 0.2849, 0.8638, 0.7645], ["O", 0.4686, 0.804, 0.738], ["O", 0.2631, 0.5817, 0.5917], ["B", 0.3875, 0.44, 0.6432], ["O", 0.1657, 0.5267, 0.8465], ["O", 0.4775, 0.4047, 0.6266], ["Nb", 0.4451, 0.1066, 0.5776], ["O", 0.731, 0.7397, 0.9155], ["B", 0.9395, 0.8074, 0.4912], ["B", 0.553, 0.4418, 0.6036], ["O", 0.2047, 0.3889, 0.781], ["O", 0.5202, 0.5126, 0.8126], ["O", 0.717, 0.4367, 0.6904]]}, "structure_after_r2scan": {"lattice_angstrom": [[12.697, 0.0, 0.0], [0.0, 12.697, 0.0], [0.0, 0.0, 36.048]], "sites_fractional": [["Ga", 0.9524, 0.9699, 0.4335], ["In", 0.1704, 0.3141, 0.4636], ["Ga", 0.0068, 0.5165, 0.4352], ["In", 0.2193, 0.7207, 0.4321], ["Ga", 0.5014, 0.0435, 0.4288], ["In", 0.7146, 0.2224, 0.4414], ["Ga", 0.5025, 0.507, 0.4442], ["In", 0.7445, 0.7524, 0.4422], ["Sb", 0.1159, 0.385, 0.3935], ["Sb", 0.366, 0.1602, 0.3926], ["Sb", 0.1057, 0.8741, 0.3944], ["Sb", 0.3884, 0.6261, 0.3966], ["Sb", 0.6039, 0.3706, 0.3986], ["Sb", 0.8675, 0.125, 0.3957], ["Sb", 0.6075, 0.8785, 0.3991], ["Sb", 0.8716, 0.6292, 0.3959], ["Ga", 0.9996, 0.2504, 0.353], ["In", 0.2554, 0.0047, 0.3539], ["Ga", 0.9943, 0.747, 0.3513], ["In", 0.256, 0.5036, 0.3516], ["Ga", 0.4995, 0.2487, 0.3494], ["In", 0.7429, 0.9938, 0.3516], ["Ga", 0.4993, 0.7532, 0.352], ["In", 0.744, 0.4922, 0.354], ["Sb", 0.1164, 0.125, 0.3082], ["Sb", 0.3836, 0.375, 0.3082], ["Sb", 0.1164, 0.625, 0.3082], ["Sb", 0.3836, 0.875, 0.3082], ["Sb", 0.6164, 0.125, 0.3082], ["Sb", 0.8836, 0.375, 0.3082], ["Sb", 0.6164, 0.625, 0.3082], ["Sb", 0.8836, 0.875, 0.3082], ["Ga", 0.0, 0.0, 0.2642], ["In", 0.25, 0.25, 0.2642], ["Ga", 0.0, 0.5, 0.2642], ["In", 0.25, 0.75, 0.2642], ["Ga", 0.5, 0.0, 0.2642], ["In", 0.75, 0.25, 0.2642], ["Ga", 0.5, 0.5, 0.2642], ["In", 0.75, 0.75, 0.2642], ["Sb", 0.1164, 0.375, 0.2201], ["Sb", 0.3836, 0.125, 0.2201], ["Sb", 0.1164, 0.875, 0.2201], ["Sb", 0.3836, 0.625, 0.2201], ["Sb", 0.6164, 0.375, 0.2201], ["Sb", 0.8836, 0.125, 0.2201], ["Sb", 0.6164, 0.875, 0.2201], ["Sb", 0.8836, 0.625, 0.2201], ["Ga", 0.0, 0.25, 0.1761], ["In", 0.25, 0.0, 0.1761], ["Ga", 0.0, 0.75, 0.1761], ["In", 0.25, 0.5, 0.1761], ["Ga", 0.5, 0.25, 0.1761], ["In", 0.75, 0.0, 0.1761], ["Ga", 0.5, 0.75, 0.1761], ["In", 0.75, 0.5, 0.1761], ["Sb", 0.1164, 0.125, 0.1321], ["Sb", 0.3836, 0.375, 0.1321], ["Sb", 0.1164, 0.625, 0.1321], ["Sb", 0.3836, 0.875, 0.1321], ["Sb", 0.6164, 0.125, 0.1321], ["Sb", 0.8836, 0.375, 0.1321], ["Sb", 0.6164, 0.625, 0.1321], ["Sb", 0.8836, 0.875, 0.1321], ["Ga", 0.0006, 0.9968, 0.0875], ["In", 0.2632, 0.2369, 0.0914], ["Ga", 0.999, 0.5019, 0.0911], ["In", 0.247, 0.7534, 0.0867], ["Ga", 0.5019, 0.9996, 0.0889], ["In", 0.7447, 0.2526, 0.0879], ["Ga", 0.504, 0.5003, 0.0877], ["In", 0.7513, 0.748, 0.0865], ["Sb", 0.1366, 0.3816, 0.0561], ["Sb", 0.3901, 0.1231, 0.0426], ["Sb", 0.1071, 0.8677, 0.0396], ["Sb", 0.3925, 0.6336, 0.0441], ["Sb", 0.6165, 0.3779, 0.0416], ["Sb", 0.889, 0.1328, 0.0455], ["Sb", 0.6194, 0.8855, 0.0432], ["Sb", 0.8818, 0.6103, 0.0446], ["Ga", 0.0355, 0.2539, 0.0126], ["In", 0.2381, 0.0134, 0.0033], ["Ga", 0.0194, 0.7036, 0.9992], ["In", 0.2588, 0.5003, 0.0066], ["Ga", 0.4756, 0.274, 0.0009], ["In", 0.762, 0.0051, 0.0008], ["Ga", 0.4847, 0.7804, 0.002], ["In", 0.7859, 0.4571, 0.9965], ["O", 0.9827, 0.7377, 0.9508], ["B", 0.5182, 0.6275, 0.7891], ["O", 0.147, 0.1002, 0.5032], ["O", 0.1985, 0.2211, 0.6444], ["O", 0.7676, 0.9305, 0.8928], ["O", 0.6053, 0.5935, 0.4627], ["B", 0.2687, 0.8826, 0.4872], ["Nb", 0.5766, 0.3131, 0.9155], ["O", 0.5846, 0.4465, 0.9307], ["O", 0.9873, 0.0367, 0.4807], ["B", 0.9745, 0.9909, 0.5173], ["O", 0.6297, 0.8906, 0.7817], ["O", 0.4508, 0.0323, 0.4789], ["Nb", 0.19, 0.3492, 0.6692], ["O", 0.9688, 0.1734, 0.9406], ["O", 0.0977, 0.0603, 0.9272], ["O", 0.1024, 0.6158, 0.4592], ["O", 0.0752, 0.2708, 0.7978], ["Nb", 0.8439, 0.838, 0.9231], ["B", 0.7086, 0.9947, 0.8699], ["O", 0.3897, 0.9582, 0.5748], ["B", 0.248, 0.1331, 0.7637], ["O", 0.0244, 0.2702, 0.5256], ["B", 0.2283, 0.3356, 0.7552], ["O", 0.7846, 0.7546, 0.8166], ["O", 0.373, 0.8649, 0.9837], ["O", 0.8447, 0.4037, 0.8495], ["O", 0.6029, 0.9959, 0.8733], ["O", 0.2727, 0.2843, 0.8439], ["Nb", 0.0556, 0.146, 0.8783], ["O", 0.5382, 0.8305, 0.8345], ["O", 0.6069, 0.1087, 0.4643], ["O", 0.9395, 0.7653, 0.8815], ["B", 0.9251, 0.4718, 0.8411], ["O", 0.5349, 0.2524, 0.5806], ["Nb", 0.2777, 0.6823, 0.6421], ["O", 0.0658, 0.5124, 0.9041], ["Nb", 0.3379, 0.2115, 0.8806], ["O", 0.196, 0.3708, 0.7219], ["O", 0.9101, 0.513, 0.9612], ["B", 0.8374, 0.5244, 0.5669], ["O", 0.2963, 0.2714, 0.9289], ["O", 0.0226, 0.636, 0.7177], ["Nb", 0.4659, 0.9531, 0.8558], ["O", 0.8396, 0.5938, 0.7167], ["B", 0.2267, 0.1769, 0.6107], ["O", 0.1325, 0.4545, 0.6407], ["O", 0.754, 0.0981, 0.9518], ["Nb", 0.343, 0.7432, 0.7437], ["O", 0.1019, 0.1357, 0.9879], ["O", 0.3613, 0.3551, 0.9851], ["B", 0.5886, 0.8109, 0.8025], ["B", 0.525, 0.8821, 0.7084], ["O", 0.9678, 0.883, 0.5178], ["O", 0.3386, 0.5669, 0.5119], ["O", 0.2859, 0.9317, 0.5218], ["O", 0.5398, 0.2352, 0.9569], ["B", 0.9429, 0.5889, 0.7007], ["O", 0.3412, 0.8079, 0.6255], ["Nb", 0.7666, 0.6627, 0.7668], ["B", 0.3337, 0.9644, 0.78], ["O", 0.0575, 0.1947, 0.4547], ["O", 0.2891, 0.0165, 0.6486], ["O", 0.9151, 0.5758, 0.8482], ["O", 0.7311, 0.5489, 0.8008], ["B", 0.9538, 0.2895, 0.705], ["O", 0.2932, 0.2031, 0.4622], ["O", 0.3184, 0.7026, 0.6962], ["O", 0.4761, 0.919, 0.6779], ["O", 0.6693, 0.585, 0.7316], ["Nb", 0.2665, 0.671, 0.538], ["Nb", 0.154, 0.3856, 0.8309], ["O", 0.6136, 0.5831, 0.529], ["O", 0.0235, 0.32, 0.5996], ["O", 0.1326, 0.6774, 0.8843], ["Nb", 0.0745, 0.7987, 0.9127], ["O", 0.2594, 0.7763, 0.4852], ["O", 0.3612, 0.7843, 0.5498], ["O", 0.8503, 0.2668, 0.5575], ["O", 0.8775, 0.862, 0.4599], ["O", 0.1189, 0.6668, 0.523], ["O", 0.8947, 0.15, 0.874], ["O", 0.1058, 0.5827, 0.9888], ["O", 0.4219, 0.6464, 0.775], ["O", 0.0251, 0.3226, 0.6795], ["O", 0.9757, 0.2155, 0.7324], ["B", 0.6697, 0.8686, 0.7468], ["Nb", 0.0079, 0.1913, 0.5725], ["O", 0.8911, 0.1544, 0.6047], ["O", 0.6268, 0.9134, 0.7161], ["O", 0.0355, 0.3446, 0.9726], ["B", 0.2939, 0.351, 0.9542], ["O", 0.8029, 0.2855, 0.483], ["O", 0.5452, 0.7309, 0.9592], ["O", 0.2336, 0.4182, 0.4996], ["O", 0.5534, 0.0928, 0.531], ["O", 0.9729, 0.0551, 0.5458], ["O", 0.8412, 0.4727, 0.5335], ["O", 0.2699, 0.2379, 0.76], ["B", 0.2021, 0.0189, 0.9155], ["B", 0.6473, 0.5723, 0.5646], ["O", 0.9142, 0.6553, 0.7777], ["O", 0.9229, 0.5173, 0.5904], ["O", 0.6919, 0.5762, 0.974], ["O", 0.9498, 0.5345, 0.669], ["O", 0.5021, 0.0561, 0.6162], ["Nb", 0.9167, 0.7173, 0.8318], ["O", 0.5969, 0.7069, 0.7889], ["B", 0.3251, 0.4691, 0.4936], ["O", 0.3306, 0.0684, 0.7697], ["O", 0.2247, 0.4345, 0.9537], ["O", 0.2043, 0.7051, 0.7616], ["O", 0.2623, 0.953, 0.4594], ["Nb", 0.2949, 0.0885, 0.4917], ["O", 0.7178, 0.7077, 0.4952], ["B", 0.647, 0.6277, 0.4962], ["Nb", 0.0181, 0.1589, 0.7783], ["O", 0.9759, 0.4298, 0.4747], ["O", 0.6497, 0.3853, 0.6002], ["O", 0.5411, 0.6403, 0.9036], ["O", 0.1829, 0.7784, 0.952], ["O", 0.8446, 0.3702, 0.642], ["B", 0.7549, 0.4473, 0.8645], ["O", 0.067, 0.0872, 0.8347], ["Nb", 0.8169, 0.2081, 0.9303], ["O", 0.1443, 0.1461, 0.5879], ["O", 0.0337, 0.7805, 0.8106], ["O", 0.98, 0.9139, 0.918], ["O", 0.0163, 0.4387, 0.8255], ["B", 0.1319, 0.5704, 0.8816], ["O", 0.1443, 0.6912, 0.6475], ["O", 0.854, 0.3327, 0.7064], ["O", 0.3292, 0.1773, 0.6003], ["B", 0.6434, 0.5076, 0.8167], ["B", 0.0555, 0.1232, 0.9543], ["B", 0.0664, 0.1188, 0.4795], ["B", 0.6323, 0.2818, 0.593], ["O", 0.8175, 0.8781, 0.9707], ["O", 0.7563, 0.0571, 0.844], ["O", 0.2733, 0.0055, 0.9461], ["O", 0.331, 0.3878, 0.6615], ["O", 0.0379, 0.8533, 0.7367], ["B", 0.5407, 0.081, 0.4949], ["O", 0.1463, 0.0944, 0.7633], ["O", 0.8027, 0.3118, 0.9642], ["B", 0.7422, 0.542, 0.7091], ["B", 0.8105, 0.3875, 0.6774], ["O", 0.9683, 0.7175, 0.4865], ["B", 0.0637, 0.6662, 0.4913], ["O", 0.4011, 0.8962, 0.8963], ["O", 0.3801, 0.712, 0.9285], ["O", 0.0885, 0.2832, 0.8719], ["O", 0.7486, 0.7958, 0.7438], ["O", 0.3543, 0.1419, 0.5327], ["O", 0.3702, 0.5593, 0.6417], ["Nb", 0.3099, 0.843, 0.9369], ["Nb", 0.6726, 0.5938, 0.9251], ["O", 0.8885, 0.1323, 0.8068], ["O", 0.4229, 0.101, 0.8641], ["Nb", 0.0462, 0.4806, 0.9548], ["O", 0.463, 0.3005, 0.8837], ["Nb", 0.9778, 0.4347, 0.6298], ["Nb", 0.3971, 0.9471, 0.6345], ["O", 0.5708, 0.5499, 0.5908], ["O", 0.6577, 0.4416, 0.8469], ["Nb", 0.9014, 0.3506, 0.5113], ["B", 0.3481, 0.8905, 0.5505], ["O", 0.7608, 0.4997, 0.8974], ["B", 0.8467, 0.1135, 0.8408], ["O", 0.7083, 0.2592, 0.8974], ["O", 0.2247, 0.0996, 0.8879], ["O", 0.1864, 0.9094, 0.9006], ["O", 0.7502, 0.5803, 0.5764], ["Nb", 0.0577, 0.7346, 0.7574], ["B", 0.8128, 0.2115, 0.5877], ["B", 0.4868, 0.6954, 0.9299], ["O", 0.3744, 0.9449, 0.8149], ["O", 0.4029, 0.4364, 0.4702], ["O", 0.7098, 0.2084, 0.5972], ["O", 0.3023, 0.8857, 0.7579], ["O", 0.4771, 0.8117, 0.7313], ["O", 0.2532, 0.6331, 0.5849], ["B", 0.3992, 0.459, 0.645], ["O", 0.1922, 0.5104, 0.8574], ["O", 0.4942, 0.4214, 0.6327], ["Nb", 0.4552, 0.1286, 0.5755], ["O", 0.7586, 0.7142, 0.9171], ["B", 0.937, 0.8199, 0.4892], ["B", 0.5693, 0.4552, 0.6085], ["O", 0.2203, 0.405, 0.7853], ["O", 0.5438, 0.5333, 0.8052], ["O", 0.7335, 0.4611, 0.6851]]}, "definitions": "The barrier for holes is the channel's valence edge less the insulator's, and that for electrons is the insulator's conduction edge less the channel's. By our own rule, the glass's valence edge passes over one filled level for every 20 anions, which in oxides usually puts it 0.2 to 0.7 eV under the highest, and with nitrogen can put it further. Its conduction edge passes over up to as many empty levels that are spread over fewer than ten atoms.", "notes_on_the_results": {"caveats": ["The channel has next to no gap in this calculation, and any that the real one has would lower the barrier for electrons."]}, "run_times": ["r²SCAN and HSE06 on the channel's crystal in our DFT code (8 atoms): 296 s on 16 vCPUs (Intel Xeon).", "melt, quench and vibrations of the glass with PET-MAD, 6 runs (116 atoms): 2,376 to 4,167 s each on 4 vCPUs (AMD EPYC).", "r²SCAN relaxation of the glass in our DFT code, 6 runs (116 atoms): 283 to 1,138 s each on 16 vCPUs (AMD EPYC, Intel Xeon).", "levels of the glass in our DFT code, once with HSE06 and twice with dielectric-dependent PBE0, 6 runs (116 atoms): 295 to 1,042 s each on 16 vCPUs (AMD EPYC, Intel Xeon).", "melt and quench of the insulator on the channel with PET-MAD, 10 runs (280 atoms): 1,260 to 12,471 s each on 16 vCPUs (AMD EPYC).", "r²SCAN relaxation of the stack in our DFT code, 10 runs (280 atoms): 520 to 901 s each on 16 vCPUs (AMD EPYC, Intel Xeon)."]}